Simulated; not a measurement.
{"step": "Ti(N(CH3)2)(NH2)* → Ti(N(CH3)2)* + NH2*", "face": "TiN(100)", "about": "Part of a network of reactions for the thermal atomic layer deposition of TiN on itself. The slab was cut from the crystal at rev-vdW-DF2's lattice (a = 4.230 Å), and is 6.4 Å thick, with its lowest 50% of atoms held and N and Ti outermost. In rev-vdW-DF2 it had the lowest surface energy of 6 endings with the film's own formula, of 6 low-index faces that aren't polar, each in its smallest cell. In rev-vdW-DF2's tests of this slab with Cl, CO and an adatom, a finer k-mesh than the energies' moved an energy of adsorption by up to 0.03 eV (1.4%), a wider cell (where the site was the same) by 0.010 eV (0.5%), and more held layers by 0.12 eV (6.2%), where the percentages are of those energies' mean size. Its low work function can bring the program's warning of density in the vacuum, but 7.5 Å more vacuum moved the energies of NH₃, NH₂ and Br by under 0.001 eV (0.1% of their binding). Vibrations are taken on a rigid slab, so by the reduced mass the stretch of a bond to one of its N, other than H's, can be a quarter or more too low.", "method": "Plane-wave PAW DFT in our DFT code. rev-vdW-DF2 made the structures and vibrations, from starts that learned potentials proposed, and r²SCAN+rVV10, optB88-vdW and RPBE are single points on those structures. optB88-vdW is close kin to rev-vdW-DF2, so their agreement shows little, and RPBE has no dispersion, so it binds large fragments too weakly. A star marks what is adsorbed. Each fragment is alone in its cell on a clean face, where a film that grows is crowded and rough. Energies are electronic, with no zero-point energy unless they say so. The slab is Ti48N48, with its lowest 48 atoms held, in a cell of 1.07 nm² by 25 Å, with a dipole correction. Its k-mesh is 2×2 shifted for structures and 3×3 for energies, which are extrapolated from a Gaussian smearing of 0.2 eV. Each energy had a search for lower electronic states. rev-vdW-DF2's also tested for a magnet, and the other methods have spin only where it found one. Wavenumbers are with the slab held still, so by the reduced mass the stretch of a bond to one of its atoms is too low, by up to about half where that atom is much the lighter. Reactants and products are each at their lowest found, and apart, from runs that aren't among those timed here. Atoms count as bonded within 1.22 times the sum of their covalent radii plus 0.1 Å, and hollows of different stacking aren't told apart.", "search": "The learned potential PET-MAD began 18 scans and 40 guesses with the bonds half made, and refined the lowest, which it also tried at 24 other places. Another learned potential climbed from 32 copies of the lowest tops. DFT tried 2 of the lowest paths, and a lower one may exist. Moves between sites and conformers are taken to be faster than the step. One calculator jumped between all these structures, which is the likely cause of any warning on its trajectory's energy.", "known_errors": ["Against 15 barriers of small molecules on Ru, Rh, Ir and NiAl, derived from measurements (three are those of functionals that match molecular beams, one of them RPBE), the mean absolute error was 0.41 eV (46% of the mean size) in rev-vdW-DF2, 0.50 (55%) in r²SCAN+rVV10, 0.35 (39%) in optB88-vdW and 0.16 (18%) in RPBE. On average rev-vdW-DF2 put the 7 from the gas 0.56 eV (77%) too low, the 5 splittings on the surface 0.29 eV (31%) too low and the 3 recombinations 0.28 eV (22%) too high. In rev-vdW-DF2, 29 differences between them of over 0.2 eV (0.87 on average) were 58% off, and 86% had the right sign. So rev-vdW-DF2 missed our pass mark (0.2 eV and 25%, with differences under 50% off and 85% right in sign). RPBE met it. Trends between faces are barely tested. No measured case had a halogen, a precursor or a large ligand, or was on Mo or a silicide.", "In all 26 whole reactions that were checked against tabulated enthalpies (of metal halides, carbonyls and RuO₄), all four methods put the way from the gaseous precursor to the film too far uphill, by a mean 1.6 to 1.9 eV a molecule (47% to 57% of the mean size). Their spread doesn't show this error, and how it's shared among the steps is unknown.", "A random 162 steps were searched again on PET-MAD alone, about three times as hard and from another seed. In rev-vdW-DF2 its top was over 0.1 eV lower (about 14% of a typical barrier) in 24, and that much higher in 11. Only 10 of the lower ones were converged saddles that lead to the products, and those were at most 0.5 eV lower.", "As a test of the program alone, VASP made r²SCAN+rVV10 single points on the same structures for 1099 steps of smaller fragments without spin. Its barriers differed from our DFT code's by a mean 0.004 eV (0.6% of their mean size), and by at most 0.03."], "outcome": "The top is a saddle that was converged on DFT's forces, with a negative curvature along its mode. DFT relaxations from its two sides gave the structures before and after it. Those could stop at 0.05 eV/Å, so either may be a shelf and no true minimum.", "top_above_the_reactants_eV": {"rev-vdW-DF2": 2.08, "r²SCAN+rVV10": 2.03, "optB88-vdW": 2.06, "RPBE": 2.08, "range": "0.05 eV, 2% of their mean size (0.05 eV without RPBE)"}, "reaction_energy_eV": {"rev-vdW-DF2": 1.95, "r²SCAN+rVV10": 1.86, "optB88-vdW": 1.91, "RPBE": 1.79, "range": "0.16 eV, 9% of their mean size (0.09 eV without RPBE)", "signs": "agree"}, "rates": {"about": "By transition-state theory, at kT/h over the highest in free energy of the top and the two sides, with no tunnelling, diffusion or count of equivalent paths. Where two fragments meet, a constant is per site, and is to be multiplied by both coverages. The adsorbate's atoms vibrate harmonically on a rigid slab, with imaginary modes and those under 50 cm⁻¹ raised to that, which understates the entropy of what is loosely bound.", "°C": [200, 300, 400], "forward": {"rev-vdW-DF2_zero_point_change_to_the_top_eV": -0.01, "rev-vdW-DF2_prefactor_over_the_top_at_300_°C_per_s": "3.7e+12", "log10_rate_constant_per_s": {"rev-vdW-DF2": [-9.5, -5.6, -2.9], "r²SCAN+rVV10": [-9.0, -5.2, -2.6], "optB88-vdW": [-9.3, -5.5, -2.8], "RPBE": [-9.5, -5.6, -2.9], "range": [0.5, 0.4, 0.3], "range_without_RPBE": [0.5, 0.4, 0.3]}}, "backward": {"rev-vdW-DF2_zero_point_change_to_the_top_eV": 0.03, "rev-vdW-DF2_prefactor_over_the_top_at_300_°C_per_s": "7.8e+11", "log10_rate_constant_per_s": {"rev-vdW-DF2": [10.3, 10.5, 10.7], "r²SCAN+rVV10": [9.8, 10.2, 10.4], "optB88-vdW": [10.0, 10.3, 10.5], "RPBE": [8.5, 9.1, 9.5], "range": [1.8, 1.4, 1.2], "range_without_RPBE": [0.5, 0.3, 0.3]}}}, "in_rev-vdW-DF2": {"apart": {"Ti(N(CH3)2)(NH2)*": "Ti to 1 N and 4 Ti; N to 1 Ti (×2)", "Ti(N(CH3)2)*": "Ti to 1 N and 4 Ti; N to 1 Ti", "NH2*": "N to 1 Ti"}, "along_the_path": {"before": {"eV_against_the_top_on_the_structures_mesh": -1.6, "parting_Ti1–N11_Å": 1.99, "bonded": "Ti to 1 N and 4 Ti; N to 1 Ti (×2)"}, "top": {"eV_against_the_top_on_the_structures_mesh": 0.0, "parting_Ti1–N11_Å": 3.37, "bonded": "Ti to 1 N and 4 Ti; N to 1 Ti; N to 2 Ti"}, "after": {"eV_against_the_top_on_the_structures_mesh": -0.06, "parting_Ti1–N11_Å": 3.75, "bonded": "Ti to 1 N and 4 Ti; N to 1 Ti; N to 2 Ti"}}, "at_the_top": {"bonds_to_the_slab_Å": {"Ti1–N(s)": [1.87], "Ti1–Ti(s)": [2.79, 2.81, 3.07, 3.08], "N6–Ti(s)": [2.31], "N11–Ti(s)": [2.22, 2.33]}, "own_bonds_Å": {"Ti1–N6": 2.04, "C2–N6": 1.46, "N6–C7": 1.47}, "bader_charge_e": -0.29, "bader_charges_e": {"Ti1": 0.95, "C2": 0.32, "N6": -1.17, "C7": 0.29, "N11": -1.21}, "work_function_eV": {"clean": 3.17, "with_it": 2.96}, "d_band_centre_of_the_bonded_atoms_when_clean_eV": 0.79, "moment_of_the_cell_μB": 1.06, "largest_move_of_a_slab_atom_Å": 0.25, "wavenumbers_cm-1": "29 78 90 105 157 168 220 227 233 262 273 327 358 380 499 564 627 723 891 1025 1055 1103 1106 1203 1368 1391 1408 1422 1440 1453 1470 2813 2820 2886 2891 2968 3009 3309 3412", "structure_Å": "Ti1 0.00 0.00 1.87; C2 2.82 -0.88 2.88; H3 2.73 -0.88 3.98; H4 2.53 -1.87 2.49; H5 3.90 -0.72 2.64; N6 1.99 0.17 2.28; C7 2.31 1.46 2.90; H8 1.62 2.24 2.55; H9 3.35 1.78 2.64; H10 2.26 1.40 4.00; N11 -1.88 2.79 1.82; H12 -2.39 2.13 2.41; H13 -1.45 3.50 2.43; Ti(s) -2.25 -0.66 -0.11; Ti(s) -0.60 2.01 0.03; Ti(s) 2.06 0.24 -0.03; Ti(s) 0.32 -2.35 -0.09; N(s) -0.10 -0.17 0.01; Ti(s) -2.96 3.52 0.02"}}, "doubts": ["Some of these results are doubtful; see the notes after them."], "notes_on_the_results": {"doubts": ["On a rigid slab the saddle has no imaginary mode, so its lowest one is left out of the rates."]}, "run_times": ["a search for a fragment's poses with the learned potential PET-MAD (109 atoms): 1,007 s on 16 vCPUs (Intel Xeon).", "a search for a step's saddles with the learned potential PET-MAD (109 atoms): 2,237 s on 16 vCPUs (AMD EPYC).", "rev-vdW-DF2 search for a saddle and its ends in our DFT code, with the learned potential PET-MAD choosing the steps (109 atoms): 1,141 s on 16 vCPUs (AMD EPYC).", "rev-vdW-DF2 relaxation of a slab in our DFT code (96 atoms): 72 s on 16 vCPUs (Intel Xeon).", "rev-vdW-DF2 single point on a slab in our DFT code, with a search for lower electronic states, 2 runs (96 atoms): 53 to 339 s each on 16 vCPUs (AMD EPYC, Intel Xeon).", "r²SCAN+rVV10 single point on a slab in our DFT code, with a search for lower electronic states (96 atoms): 141 s on 16 vCPUs (AMD EPYC).", "optB88-vdW single point on a slab in our DFT code, with a search for lower electronic states (96 atoms): 53 s on 16 vCPUs (AMD EPYC).", "RPBE single point on a slab in our DFT code, with a search for lower electronic states (96 atoms): 125 s on 16 vCPUs (Intel Xeon).", "searches for saddles and their ends with a learned potential, and not DFT (109 atoms): 22 s on one shared H100.", "rev-vdW-DF2 single point on a slab in our DFT code, with a search for lower electronic states (109 atoms): 445 s on 32 vCPUs (Intel Xeon).", "r²SCAN+rVV10 single point on a slab in our DFT code, with a search for lower electronic states (109 atoms): 493 s on 32 vCPUs (Intel Xeon).", "optB88-vdW single point on a slab in our DFT code, with a search for lower electronic states (109 atoms): 601 s on 32 vCPUs (Intel Xeon).", "RPBE single point on a slab in our DFT code, with a search for lower electronic states (109 atoms): 275 s on 32 vCPUs (Intel Xeon).", "rev-vdW-DF2 force constants of an adsorbate by finite differences in our DFT code, 3 runs (109 atoms): 600 to 1,158 s each on 16 vCPUs (AMD EPYC, Intel Xeon)."]}